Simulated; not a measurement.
{"material": "amorphous SiO₂/largely crystalline HfO₂ with an oxide layer of 75% Mo and 25% V", "family": "dipole layers between amorphous silica and largely crystalline hafnia", "design": {"dopant": "V", "codopant": "Mo", "share": 75}, "added_cations_1e14_per_cm2": {"Mo": 5.44, "V": 1.81}, "method": "Learned potentials made this structure. NEP89 quenched the two films, and PET-MAD relaxed them, and then, with every mass set to 25 u, melted the middle of the stack at 5000 K, held it at 3200 K for 4.5 ps, cooled it to 1400 K in 9 ps and then to 100 K, and relaxed it. r²SCAN at 500 eV (PAW, Γ point, dipole correction) then relaxed it for up to 12 steps, towards 0.12 eV/Å. Atoms tagged 0 stayed where the potentials put them, and those tagged 2 moved as one body. The undoped stacks' and crystalline oxides' values were calculated beforehand in the DFT code, with the same PAW files. A threshold shift is the vacuum step of a blank, which is the same stack with a layer of HfO₂, less this stack's.", "check_against_measurements": "This method missed its check: for six elements, differences between mean shifts were 0.32 V off, where 0.25 was allowed and predicting no change gives 0.44. That supports a large change's direction, and not its size. The other quantities are unchecked. No measured shift was compared for Mo. No measured shift was compared for V.", "limits": "There is no silicon channel, gate metal or fixed charge, and the layer was put at the interface by hand. The potentials have no explicit long-range electrostatics. PET-MAD's energies favour large dipoles more than r²SCAN's do, so it probably exaggerates differences between layers. The slab's free faces can set its gap. The melt's height is fixed by an assumed volume for each oxide, which the added thickness mostly repeats.", "note": "This is one small glass. Its step scatters from glass to glass by 0.6 to 1.2 V, depending on the layer, so only the mean of many is a prediction. A state's shares are as the DFT code divides it among the atoms, and another division would give other shares.", "zero_of_the_shifts": "The blank only adds HfO₂ to HfO₂, which should shift nothing, yet its vacuum step lies 0.26 ± 0.05 V from that of the stack with no layer, for an unknown cause. So the zero of these shifts is unsure by about that much, and those from the blank were mostly more negative than the measured ones. This layer's mean shift is negative from the blank and positive from the stack with no layer, so the calculation doesn't show which way it moves a threshold.", "threshold_shift_of_all_cells_V": {"mean": -0.216, "standard_error": 0.086, "cells": 121, "mean_from_the_stack_with_no_layer": 0.033}, "r2SCAN": {"vacuum_step_hafnia_less_silica_eV": -0.557, "slab_gap_eV": 1.58, "highest_filled_state_shares": {"O": 0.95, "Si": 0.0, "Hf": 0.05, "Mo": 0.0, "V": 0.0}, "lowest_empty_state_shares": {"O": 0.37, "Si": 0.0, "Hf": 0.03, "Mo": 0.6, "V": 0.01}, "threshold_shift_V": -1.028, "largest_force_left_eV_per_angstrom": 0.085, "dopants": {"Mo": {"effective_coordination_number": 3.97, "oxygen_bond_angstrom": 1.786, "share_of_its_oxygens_on_Si": 0.04, "share_of_its_oxygens_on_Hf": 0.58}, "V": {"effective_coordination_number": 3.95, "oxygen_bond_angstrom": 1.761, "share_of_its_oxygens_on_Si": 0.0, "share_of_its_oxygens_on_Hf": 1.0}}, "Si_O_Si_bridges": 47, "oxygens_on_one_Si": 2, "O_O_bonds": 0}, "structure_from_the_learned_potentials": {"cell_angstrom": [10.5, 10.5, 31.0], "elements": "O O Si O O O O Si O O O Si O O O Si O Si Si O O O O O O O Si O Si Si O O O Si O O Si O Si O Si O O O O Si O O Si O Si O O O O Si O O Si O O Si Si O O Si Si O Si Si O O O Hf O Hf O Hf Hf Hf Hf Hf O O O O O Hf O O O O O O O Hf O Hf O Hf O Hf O O Hf O Hf O Hf O O O Hf O O O O Hf O O O O O Hf O Hf Hf O O O Hf O Hf O O O O Hf O Hf O O O O O O O O O Mo O O O O O Mo O Mo Mo O O O O O O O O V O O Mo O Mo V O", "tags": "0111011001111001111101001101100101010000011001100000110001111011000011011112221212222212111212112221222111221211112221221212112112111111222221211111111111111111111111111111111", "positions_angstrom": [[8.967, 6.445, 8.399], [10.223, 10.046, 12.845], [1.238, 3.326, 12.079], [5.064, 6.751, 9.956], [9.405, 0.626, 8.285], [8.26, 5.684, 12.63], [9.154, 4.766, 10.433], [9.169, 3.607, 6.53], [5.308, 5.463, 5.571], [1.057, 7.429, 13.669], [8.328, 8.316, 12.948], [7.677, 7.121, 12.111], [8.744, 9.85, 15.022], [7.286, 8.563, 8.162], [1.901, 3.538, 7.812], [0.903, 0.241, 12.022], [8.796, 0.776, 10.646], [2.017, 4.333, 9.2], [9.767, 10.454, 9.681], [2.923, 9.391, 9.894], [4.008, 9.13, 7.651], [3.596, 4.722, 9.36], [6.119, 5.39, 8.004], [0.86, 5.498, 9.072], [4.709, 10.277, 11.509], [6.043, 5.055, 19.871], [3.455, 10.267, 8.647], [8.262, 2.988, 12.171], [3.398, 9.31, 11.442], [6.698, 5.622, 6.452], [3.082, 10.198, 5.489], [0.69, 0.16, 10.406], [2.336, 0.606, 7.823], [8.743, 9.794, 13.423], [7.866, 4.524, 6.105], [0.952, 1.791, 12.448], [9.377, 0.523, 6.658], [7.292, 7.122, 6.096], [1.704, 3.716, 6.209], [3.676, 7.601, 5.356], [1.979, 0.696, 6.228], [3.658, 7.778, 11.889], [6.095, 7.134, 12.391], [3.804, 6.419, 7.536], [4.608, 0.813, 9.17], [4.042, 3.67, 12.369], [4.084, 2.442, 11.3], [8.884, 2.026, 6.205], [8.414, 7.812, 9.073], [9.402, 3.874, 8.115], [4.685, 5.792, 8.727], [0.396, 0.261, 6.08], [1.545, 3.46, 10.482], [7.744, 0.457, 12.894], [2.661, 4.949, 5.646], [9.754, 5.168, 9.02], [0.123, 4.007, 5.847], [0.011, 4.243, 12.574], [7.833, 1.506, 11.673], [4.522, 5.134, 11.931], [7.846, 7.352, 10.521], [7.172, 8.71, 6.528], [9.017, 4.414, 11.986], [2.27, 9.972, 12.383], [8.358, 9.813, 6.159], [4.127, 9.036, 6.035], [3.829, 6.07, 5.953], [2.122, 2.226, 5.652], [4.807, 6.683, 11.56], [4.948, 1.178, 10.72], [5.762, 9.239, 5.862], [9.587, 8.862, 9.446], [3.098, 9.325, 17.836], [5.223, 4.468, 18.091], [4.397, 2.997, 19.264], [3.806, 9.442, 24.109], [0.304, 5.561, 25.589], [2.053, 1.606, 25.213], [2.162, 6.175, 18.227], [7.301, 4.198, 24.119], [5.319, 5.768, 21.62], [2.054, 6.858, 25.217], [9.044, 5.608, 23.638], [7.306, 8.006, 25.644], [9.042, 0.358, 23.626], [0.304, 8.004, 25.64], [1.288, 10.286, 19.707], [0.303, 4.195, 24.115], [5.452, 9.245, 16.866], [6.916, 7.153, 21.633], [7.267, 9.743, 21.974], [5.557, 8.328, 23.829], [4.619, 1.342, 16.295], [2.053, 5.607, 23.634], [8.924, 5.016, 19.714], [8.775, 9.983, 16.933], [7.301, 2.753, 25.642], [7.303, 9.444, 24.11], [9.05, 3.082, 23.826], [0.258, 3.436, 20.38], [9.053, 8.328, 23.826], [0.302, 9.443, 24.111], [7.298, 0.311, 25.584], [6.179, 8.584, 19.453], [0.14, 8.598, 20.267], [1.924, 4.907, 19.858], [9.049, 1.608, 25.212], [5.552, 3.082, 23.828], [1.708, 0.682, 21.501], [5.555, 5.61, 23.636], [0.512, 4.468, 21.993], [3.718, 6.798, 21.556], [1.19, 10.274, 17.677], [4.578, 6.511, 17.848], [3.805, 0.308, 25.582], [2.055, 3.079, 23.823], [0.304, 2.751, 25.635], [8.554, 0.96, 21.539], [5.551, 0.359, 23.624], [3.804, 8.003, 25.64], [6.727, 1.855, 21.27], [2.054, 8.328, 23.825], [2.113, 2.405, 20.318], [5.555, 6.857, 25.222], [0.856, 3.14, 18.316], [1.793, 6.108, 21.517], [5.552, 1.604, 25.213], [8.83, 2.63, 20.228], [3.713, 0.695, 21.622], [0.296, 0.311, 25.582], [4.8, 2.211, 21.11], [0.02, 1.797, 21.655], [9.066, 6.694, 17.816], [7.715, 8.237, 17.222], [5.03, 0.465, 19.142], [0.43, 9.678, 22.001], [7.3, 5.561, 25.6], [9.052, 6.859, 25.222], [3.8, 2.751, 25.642], [3.804, 4.195, 24.116], [2.051, 0.356, 23.63], [0.218, 7.183, 21.628], [3.804, 5.561, 25.591], [7.333, 4.411, 21.902], [2.534, 3.812, 12.903], [5.798, 7.005, 15.349], [0.286, 5.833, 17.928], [7.446, 0.92, 17.417], [6.446, 1.686, 10.896], [4.396, 10.499, 17.643], [7.097, 5.891, 17.522], [4.956, 3.226, 13.658], [8.963, 3.462, 16.648], [10.17, 0.846, 17.206], [1.192, 9.436, 15.738], [7.502, 2.686, 16.933], [1.807, 7.517, 19.637], [0.885, 7.696, 15.32], [7.43, 8.491, 20.598], [4.207, 4.024, 21.931], [3.17, 4.315, 17.604], [2.162, 6.831, 16.233], [10.237, 8.768, 17.984], [8.801, 7.551, 19.706], [6.983, 3.284, 18.59], [5.223, 0.434, 13.902], [7.226, 1.93, 15.033], [2.476, 2.906, 18.575], [8.863, 9.998, 20.175], [5.938, 3.611, 16.359], [5.473, 1.84, 14.752], [2.678, 1.334, 17.778], [6.013, 7.362, 16.96], [7.696, 4.048, 20.275], [9.759, 7.102, 15.858]]}, "structure_after_r2SCAN": {"cell_angstrom": [10.5, 10.5, 31.0], "elements": "O O Si O O O O Si O O O Si O O O Si O Si Si O O O O O O O Si O Si Si O O O Si O O Si O Si O Si O O O O Si O O Si O Si O O O O Si O O Si O O Si Si O O Si Si O Si Si O O O Hf O Hf O Hf Hf Hf Hf Hf O O O O O Hf O O O O O O O Hf O Hf O Hf O Hf O O Hf O Hf O Hf O O O Hf O O O O Hf O O O O O Hf O Hf Hf O O O Hf O Hf O O O O Hf O Hf O O O O O O O O O Mo O O O O O Mo O Mo Mo O O O O O O O O V O O Mo O Mo V O", "tags": "0111011001111001111101001101100101010000011001100000110001111011000011011112221212222212111212112221222111221211112221221212112112111111222221211111111111111111111111111111111", "positions_angstrom": [[8.967, 6.445, 8.399], [10.233, 10.02, 12.894], [1.224, 3.317, 12.078], [5.059, 6.722, 9.979], [9.405, 0.626, 8.285], [8.269, 5.719, 12.626], [9.148, 4.787, 10.431], [9.169, 3.607, 6.53], [5.308, 5.463, 5.571], [1.2, 7.487, 14.262], [8.27, 8.367, 13.002], [7.668, 7.161, 12.134], [8.807, 9.86, 15.128], [7.286, 8.563, 8.162], [1.901, 3.538, 7.812], [0.881, 0.225, 12.034], [8.765, 0.702, 10.689], [2.015, 4.331, 9.204], [9.751, 10.444, 9.685], [2.924, 9.391, 9.896], [4.008, 9.13, 7.651], [3.594, 4.72, 9.356], [6.119, 5.39, 8.004], [0.86, 5.498, 9.072], [4.686, 10.264, 11.539], [6.105, 4.965, 20.538], [3.455, 10.267, 8.647], [8.243, 3.007, 12.135], [3.384, 9.291, 11.448], [6.698, 5.622, 6.452], [3.082, 10.198, 5.489], [0.671, 0.157, 10.417], [2.336, 0.606, 7.823], [8.762, 9.815, 13.524], [7.866, 4.524, 6.105], [0.93, 1.781, 12.443], [9.377, 0.523, 6.658], [7.292, 7.122, 6.096], [1.704, 3.716, 6.209], [3.676, 7.601, 5.356], [1.979, 0.696, 6.228], [3.636, 7.754, 11.89], [6.082, 7.131, 12.406], [3.804, 6.419, 7.536], [4.608, 0.813, 9.17], [4.038, 3.658, 12.489], [4.13, 2.431, 11.411], [8.884, 2.026, 6.205], [8.414, 7.812, 9.073], [9.402, 3.874, 8.115], [4.685, 5.792, 8.727], [0.396, 0.261, 6.08], [1.552, 3.451, 10.484], [7.804, 0.534, 13.019], [2.661, 4.949, 5.646], [9.754, 5.168, 9.02], [0.123, 4.007, 5.847], [-0.004, 4.24, 12.565], [7.839, 1.491, 11.72], [4.52, 5.111, 11.992], [7.851, 7.403, 10.542], [7.172, 8.71, 6.528], [9.004, 4.433, 11.982], [2.248, 9.949, 12.382], [8.358, 9.813, 6.159], [4.127, 9.036, 6.035], [3.829, 6.07, 5.953], [2.122, 2.226, 5.652], [4.795, 6.658, 11.585], [4.943, 1.162, 10.75], [5.762, 9.239, 5.862], [9.602, 8.854, 9.417], [3.048, 9.355, 18.293], [5.258, 4.374, 18.774], [4.454, 2.901, 19.959], [3.832, 9.429, 24.831], [0.33, 5.547, 26.311], [2.079, 1.592, 25.934], [2.02, 6.077, 18.864], [7.327, 4.185, 24.841], [5.384, 5.728, 22.313], [2.08, 6.844, 25.939], [9.07, 5.595, 24.359], [7.332, 7.992, 26.366], [9.068, 0.344, 24.348], [0.33, 7.99, 26.361], [1.292, 10.288, 20.384], [0.33, 4.181, 24.836], [5.35, 9.056, 17.156], [6.921, 7.137, 22.285], [7.272, 9.737, 22.682], [5.583, 8.314, 24.55], [4.458, 1.193, 16.452], [2.079, 5.594, 24.355], [9.017, 4.878, 20.632], [8.947, 9.921, 17.063], [7.327, 2.74, 26.363], [7.329, 9.43, 24.831], [9.076, 3.068, 24.547], [0.264, 3.401, 21.107], [9.079, 8.314, 24.547], [0.329, 9.43, 24.832], [7.324, 0.298, 26.305], [6.263, 8.681, 20.123], [0.18, 8.575, 20.968], [1.817, 4.883, 20.546], [9.075, 1.594, 25.933], [5.578, 3.068, 24.549], [1.747, 0.651, 22.209], [5.581, 5.596, 24.357], [0.565, 4.415, 22.728], [3.767, 6.731, 22.183], [1.174, 10.317, 18.377], [4.75, 6.421, 18.348], [3.831, 0.295, 26.304], [2.081, 3.065, 24.544], [0.33, 2.738, 26.356], [8.588, 0.922, 22.272], [5.577, 0.345, 24.345], [3.83, 7.989, 26.361], [6.748, 1.852, 21.909], [2.08, 8.315, 24.547], [2.151, 2.371, 21.01], [5.581, 6.844, 25.944], [0.861, 3.056, 19.018], [1.837, 6.03, 22.24], [5.578, 1.59, 25.934], [8.869, 2.508, 20.907], [3.762, 0.655, 22.268], [0.322, 0.297, 26.304], [4.823, 2.219, 21.846], [0.059, 1.758, 22.389], [9.114, 6.92, 18.405], [7.706, 8.39, 17.703], [5.199, 0.437, 19.258], [0.504, 9.638, 22.708], [7.326, 5.548, 26.321], [9.078, 6.845, 25.943], [3.826, 2.737, 26.363], [3.83, 4.181, 24.838], [2.077, 0.342, 24.351], [0.316, 7.162, 22.32], [3.83, 5.547, 26.313], [7.304, 4.322, 22.622], [2.5, 3.806, 12.924], [6.041, 6.76, 15.84], [0.163, 5.765, 18.491], [7.52, 0.822, 17.525], [6.453, 1.619, 10.93], [4.392, 10.422, 17.877], [7.301, 5.965, 18.142], [4.84, 3.276, 13.876], [8.845, 3.395, 16.909], [10.186, 0.815, 17.67], [1.13, 9.491, 16.337], [7.446, 2.638, 17.418], [1.773, 7.502, 20.178], [0.954, 7.747, 15.908], [7.472, 8.5, 21.288], [4.209, 4.016, 22.648], [3.188, 4.297, 18.37], [2.14, 6.829, 16.893], [10.236, 8.807, 18.575], [8.849, 7.542, 20.369], [7.147, 3.212, 19.132], [5.274, 0.555, 13.98], [7.073, 2.055, 15.318], [2.491, 2.84, 19.266], [8.94, 9.948, 20.958], [5.826, 3.526, 16.997], [5.377, 1.879, 14.981], [2.719, 1.362, 18.365], [6.119, 7.273, 17.425], [7.726, 3.927, 21.007], [9.764, 7.307, 16.401]]}, "run_times": ["melt and quench of 2 cells with the learned potential PET-MAD, 64 runs (175 atoms): 3,344 to 6,126 s each on 4 vCPUs (AMD EPYC, Intel Xeon).", "r²SCAN relaxation, 128 runs (175 atoms): 108 to 1,922 s each on 16 vCPUs (AMD EPYC, Intel Xeon).", "HSE06 single point, 3 runs (175 atoms): 608 to 1,364 s each on 16 vCPUs (AMD EPYC, Intel Xeon)."]}